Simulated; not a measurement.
{"material": "amorphous SiO₂/largely crystalline HfO₂ with an oxide layer of 75% V and 25% Sn", "family": "dipole layers between amorphous silica and largely crystalline hafnia", "design": {"dopant": "Sn", "codopant": "V", "share": 75}, "added_cations_1e14_per_cm2": {"Sn": 1.81, "V": 5.44}, "method": "Learned potentials made this structure. NEP89 quenched the two films, and PET-MAD relaxed them, and then, with every mass set to 25 u, melted the middle of the stack at 5000 K, held it at 3200 K for 4.5 ps, cooled it to 1400 K in 9 ps and then to 100 K, and relaxed it. r²SCAN at 500 eV (PAW, Γ point, dipole correction) then relaxed it for up to 12 steps, towards 0.12 eV/Å. Atoms tagged 0 stayed where the potentials put them, and those tagged 2 moved as one body. The undoped stacks' and crystalline oxides' values were calculated beforehand in the DFT code, with the same PAW files. A threshold shift is the vacuum step of a blank, which is the same stack with a layer of HfO₂, less this stack's.", "check_against_measurements": "This method missed its check: for six elements, differences between mean shifts were 0.32 V off, where 0.25 was allowed and predicting no change gives 0.44. That supports a large change's direction, and not its size. The other quantities are unchecked. No measured shift was compared for Sn. No measured shift was compared for V.", "limits": "There is no silicon channel, gate metal or fixed charge, and the layer was put at the interface by hand. The potentials have no explicit long-range electrostatics. PET-MAD's energies favour large dipoles more than r²SCAN's do, so it probably exaggerates differences between layers. The slab's free faces can set its gap. The melt's height is fixed by an assumed volume for each oxide, which the added thickness mostly repeats.", "note": "This is one small glass. Its step scatters from glass to glass by 0.6 to 1.2 V, depending on the layer, so only the mean of many is a prediction. A state's shares are as the DFT code divides it among the atoms, and another division would give other shares.", "zero_of_the_shifts": "The blank only adds HfO₂ to HfO₂, which should shift nothing, yet its vacuum step lies 0.26 ± 0.05 V from that of the stack with no layer, for an unknown cause. So the zero of these shifts is unsure by about that much, and those from the blank were mostly more negative than the measured ones. This layer's mean shift is negative from the blank and positive from the stack with no layer, so the calculation doesn't show which way it moves a threshold.", "threshold_shift_of_all_cells_V": {"mean": -0.144, "standard_error": 0.078, "cells": 119, "mean_from_the_stack_with_no_layer": 0.134}, "left_out_of_the_mean_because": "the gap was under 0.2 eV", "r2SCAN": {"vacuum_step_hafnia_less_silica_eV": -3.88, "slab_gap_eV": 0.02, "highest_filled_state_shares": {"O": 0.96, "Si": 0.04, "Hf": 0.0, "V": 0.0, "Sn": 0.0}, "lowest_empty_state_shares": {"O": 0.23, "Si": 0.0, "Hf": 0.02, "V": 0.74, "Sn": 0.01}, "threshold_shift_V": 2.511, "largest_force_left_eV_per_angstrom": 0.945, "dopants": {"Sn": {"effective_coordination_number": 5.44, "oxygen_bond_angstrom": 2.052, "share_of_its_oxygens_on_Si": 0.25, "share_of_its_oxygens_on_Hf": 0.58}, "V": {"effective_coordination_number": 3.93, "oxygen_bond_angstrom": 1.736, "share_of_its_oxygens_on_Si": 0.27, "share_of_its_oxygens_on_Hf": 0.41}}, "Si_O_Si_bridges": 42, "oxygens_on_one_Si": 12, "O_O_bonds": 0}, "structure_from_the_learned_potentials": {"cell_angstrom": [10.5, 10.5, 30.0], "elements": "O O Si O O O O Si Si O O Si O O O Si O O Si Si Si O O Si O O O Si O O Si Si O O O O O Si Si O O O Si Si O O Si O O Si O O O O O O O O O Si O Si Si O O O O Si Si O O Si Hf O O O Hf Hf O O O Hf O Hf O Hf Hf O O Hf Hf O O O O Hf O O O O Hf Hf O Hf Hf O O O O O O O O O Hf Hf Hf Hf O O O O O Hf O O Hf O O O O Hf O O O Hf Hf O O O Hf O O O V V O O O O Sn O V O O O O O O V O O V O O O V O O Sn O", "tags": "100010111010110001101101111100110011101101010001000101011110010100001000112212121111212222222122211212122112112211121222122111111112122211221221111111111111111111111111111", "positions_angstrom": [[9.935, 3.086, 9.928], [0.514, 7.755, 8.16], [7.578, 5.099, 6.198], [5.448, 2.96, 7.552], [9.54, 8.664, 12.325], [6.96, 9.418, 5.981], [6.956, 2.136, 17.068], [9.148, 4.366, 10.54], [2.683, 0.534, 9.598], [1.35, 4.02, 5.614], [0.046, 8.742, 19.941], [0.034, 3.964, 6.598], [1.289, 1.29, 9.915], [3.706, 9.248, 13.099], [3.249, 5.728, 5.844], [6.077, 6.374, 8.452], [7.47, 6.648, 5.624], [9.814, 5.763, 9.916], [10.192, 1.509, 10.029], [3.808, 7.034, 6.608], [6.108, 3.718, 10.987], [7.55, 4.077, 10.292], [5.039, 7.69, 5.779], [10.171, 10.183, 12.441], [1.641, 4.607, 11.74], [9.656, 0.805, 11.416], [6.241, 2.324, 11.862], [5.321, 6.422, 11.539], [6.71, 7.757, 7.885], [0.316, 5.029, 7.79], [6.352, 1.374, 13.165], [2.732, 10.351, 12.462], [4.504, 6.445, 7.982], [2.979, 3.756, 7.685], [6.266, 4.914, 17.472], [3.366, 0.188, 11.028], [9.301, 4.201, 12.164], [4.164, 3.02, 8.509], [0.047, 7.616, 13.077], [3.469, 8.986, 17.034], [4.05, 3.232, 5.361], [1.912, 6.226, 9.68], [5.555, 2.891, 5.946], [4.978, 8.716, 16.542], [9.461, 0.794, 8.792], [3.743, 1.508, 8.918], [9.966, 0.881, 7.262], [6.214, 10.273, 12.866], [0.534, 10.145, 6.95], [2.902, 4.169, 6.094], [2.411, 9.718, 8.689], [6.014, 6.528, 10.067], [6.595, 4.036, 5.434], [5.81, 4.951, 12.034], [0.008, 2.388, 6.986], [5.373, 8.866, 14.971], [5.756, 7.656, 12.537], [3.702, 6.441, 11.514], [1.233, 7.118, 12.133], [0.559, 6.25, 8.8], [9.084, 4.483, 6.032], [5.291, 8.995, 13.352], [1.488, 8.949, 7.604], [4.859, 3.663, 9.9], [8.576, 0.774, 6.452], [6.12, 1.372, 5.771], [6.996, 5.216, 7.733], [7.029, 0.372, 6.707], [2.164, 6.066, 11.271], [2.605, 8.134, 6.718], [6.599, 0.377, 8.331], [6.583, 7.89, 6.26], [4.145, 0.168, 20.522], [5.162, 8.738, 20.118], [6.465, 5.571, 24.631], [1.546, 0.323, 22.825], [7.161, 2.063, 19.066], [2.657, 9.07, 23.107], [8.278, 3.84, 19.003], [9.322, 3.821, 22.626], [5.823, 3.438, 19.828], [9.53, 7.069, 15.694], [7.745, 7.285, 19.105], [1.773, 2.069, 18.94], [4.022, 2.073, 24.595], [1.369, 5.533, 18.404], [0.07, 0.319, 24.212], [4.076, 0.323, 22.631], [9.271, 2.072, 24.586], [2.66, 2.072, 23.116], [7.906, 5.57, 23.103], [9.269, 5.575, 24.582], [6.466, 9.066, 24.631], [3.168, 2.076, 20.847], [1.213, 2.071, 24.639], [5.321, 0.317, 24.216], [4.073, 3.82, 22.632], [2.805, 9.141, 20.987], [1.815, 5.475, 14.407], [6.792, 3.818, 22.824], [3.714, 7.324, 20.497], [5.32, 7.318, 24.209], [0.804, 9.531, 16.665], [5.32, 3.819, 24.217], [7.908, 2.07, 23.109], [0.027, 6.424, 17.21], [2.782, 5.548, 21.061], [1.543, 3.821, 22.825], [0.345, 2.305, 20.41], [8.994, 3.608, 15.925], [9.32, 7.319, 22.62], [6.793, 0.319, 22.821], [0.014, 5.605, 20.008], [6.503, 4.067, 15.125], [6.88, 9.273, 19.188], [0.068, 3.82, 24.214], [9.316, 7.326, 20.483], [2.656, 5.572, 23.109], [1.212, 5.573, 24.633], [9.324, 0.324, 22.624], [8.106, 5.495, 21.02], [4.071, 7.318, 22.625], [6.465, 2.067, 24.635], [1.896, 9.291, 18.311], [8.289, 2.051, 20.919], [0.636, 0.364, 18.956], [9.705, 0.214, 20.371], [2.528, 1.096, 13.502], [3.102, 0.412, 18.846], [2.31, 7.329, 19.004], [9.698, 1.125, 16.353], [0.068, 7.32, 24.206], [8.191, 9.109, 20.974], [1.539, 7.321, 22.814], [4.023, 9.068, 24.581], [7.906, 9.069, 23.101], [9.545, 3.807, 20.55], [8.327, 0.281, 18.936], [6.79, 7.32, 22.814], [1.214, 9.067, 24.631], [6.871, 5.358, 19.337], [9.272, 9.071, 24.577], [4.021, 5.573, 24.587], [0.666, 3.079, 14.688], [3.134, 5.081, 15.384], [0.248, 2.601, 16.31], [0.446, 3.608, 17.839], [3.325, 3.357, 15.648], [1.233, 9.832, 12.204], [5.102, 5.865, 20.099], [4.03, 4.003, 20.5], [0.308, 8.271, 14.568], [3.556, 2.395, 14.135], [4.647, 5.76, 14.912], [7.616, 6.454, 15.626], [8.791, 8.969, 16.032], [1.612, 1.749, 16.827], [3.64, 3.51, 13.032], [9.995, 0.184, 13.976], [7.529, 2.843, 15.575], [5.092, 1.625, 14.208], [2.714, 3.935, 18.968], [6.108, 5.802, 16.051], [6.077, 9.514, 17.432], [5.36, 7.146, 16.911], [2.763, 5.683, 16.89], [10.041, 10.042, 15.634], [5.942, 0.628, 19.837], [9.822, 6.253, 13.753], [0.385, 4.504, 13.252], [7.609, 1.757, 14.141]]}, "structure_after_r2SCAN": {"cell_angstrom": [10.5, 10.5, 30.0], "elements": "O O Si O O O O Si Si O O Si O O O Si O O Si Si Si O O Si O O O Si O O Si Si O O O O O Si Si O O O Si Si O O Si O O Si O O O O O O O O O Si O Si Si O O O O Si Si O O Si Hf O O O Hf Hf O O O Hf O Hf O Hf Hf O O Hf Hf O O O O Hf O O O O Hf Hf O Hf Hf O O O O O O O O O Hf Hf Hf Hf O O O O O Hf O O Hf O O O O Hf O O O Hf Hf O O O Hf O O O V V O O O O Sn O V O O O O O O V O O V O O O V O O Sn O", "tags": "100010111010110001101101111100110011101101010001000101011110010100001000112212121111212222222122211212122112112211121222122111111112122211221221111111111111111111111111111", "positions_angstrom": [[9.956, 3.125, 9.919], [0.514, 7.755, 8.16], [7.578, 5.099, 6.198], [5.448, 2.96, 7.552], [9.568, 8.702, 12.274], [6.96, 9.418, 5.981], [7.58, 2.452, 16.627], [9.174, 4.401, 10.542], [2.688, 0.536, 9.594], [1.35, 4.02, 5.614], [0.574, 8.991, 19.509], [0.034, 3.964, 6.598], [1.3, 1.308, 9.904], [3.776, 9.104, 12.975], [3.249, 5.728, 5.844], [6.077, 6.374, 8.452], [7.47, 6.648, 5.624], [9.841, 5.798, 9.927], [10.208, 1.547, 9.992], [3.808, 7.034, 6.608], [6.123, 3.745, 10.901], [7.582, 4.133, 10.271], [5.039, 7.69, 5.779], [10.191, 10.222, 12.358], [1.631, 4.668, 11.717], [9.662, 0.851, 11.372], [6.242, 2.312, 11.673], [5.36, 6.39, 11.497], [6.71, 7.757, 7.885], [0.316, 5.029, 7.79], [6.332, 1.417, 12.998], [2.782, 10.258, 12.445], [4.504, 6.445, 7.982], [2.979, 3.756, 7.685], [6.494, 4.971, 17.159], [3.374, 0.21, 11.03], [9.328, 4.248, 12.169], [4.164, 3.02, 8.509], [0.172, 7.704, 12.952], [3.927, 9.158, 16.909], [4.05, 3.232, 5.361], [1.956, 6.198, 9.607], [5.555, 2.891, 5.946], [5.38, 8.83, 16.347], [9.461, 0.794, 8.792], [3.743, 1.508, 8.918], [9.966, 0.881, 7.262], [6.215, 10.321, 12.696], [0.534, 10.145, 6.95], [2.902, 4.169, 6.094], [2.411, 9.718, 8.689], [6.058, 6.477, 10.05], [6.595, 4.036, 5.434], [5.803, 4.914, 12.017], [0.008, 2.388, 6.986], [5.617, 8.854, 14.761], [5.877, 7.655, 12.392], [3.744, 6.423, 11.491], [1.317, 7.234, 11.962], [0.559, 6.25, 8.8], [9.084, 4.483, 6.032], [5.387, 8.989, 13.167], [1.488, 8.949, 7.604], [4.855, 3.727, 9.853], [8.576, 0.774, 6.452], [6.12, 1.372, 5.771], [6.996, 5.216, 7.733], [7.029, 0.372, 6.707], [2.205, 6.081, 11.197], [2.605, 8.134, 6.718], [6.599, 0.377, 8.331], [6.583, 7.89, 6.26], [4.702, 0.415, 20.101], [5.727, 9.01, 19.73], [7.007, 5.839, 24.205], [2.088, 0.591, 22.399], [7.674, 2.348, 18.629], [3.199, 9.338, 22.681], [8.762, 4.144, 18.562], [9.865, 4.089, 22.2], [6.379, 3.685, 19.496], [9.836, 7.215, 15.639], [8.289, 7.54, 18.672], [2.28, 2.338, 18.681], [4.565, 2.341, 24.169], [1.903, 5.755, 18.152], [0.613, 0.587, 23.786], [4.618, 0.591, 22.205], [9.814, 2.34, 24.16], [3.202, 2.34, 22.69], [8.449, 5.838, 22.677], [9.812, 5.843, 24.156], [7.008, 9.334, 24.205], [3.722, 2.349, 20.482], [1.756, 2.339, 24.213], [5.864, 0.585, 23.79], [4.616, 4.088, 22.206], [3.343, 9.394, 20.576], [2.047, 5.66, 14.182], [7.334, 4.086, 22.398], [4.273, 7.594, 20.065], [5.862, 7.585, 23.783], [1.41, 9.793, 16.327], [5.863, 4.086, 23.791], [8.451, 2.337, 22.683], [0.416, 6.562, 17.092], [3.328, 5.8, 20.639], [2.085, 4.088, 22.4], [0.865, 2.534, 20.192], [9.605, 3.819, 15.149], [9.863, 7.587, 22.194], [7.335, 0.587, 22.396], [0.558, 5.858, 19.788], [6.961, 4.317, 14.78], [7.434, 9.538, 18.72], [0.61, 4.088, 23.788], [9.845, 7.569, 20.054], [3.199, 5.84, 22.683], [1.755, 5.841, 24.207], [9.867, 0.592, 22.198], [8.599, 5.755, 20.588], [4.613, 7.586, 22.199], [7.008, 2.335, 24.209], [2.315, 9.541, 18.068], [8.798, 2.314, 20.48], [1.092, 0.666, 18.614], [10.177, 0.514, 19.989], [2.643, 0.837, 13.664], [3.566, 0.671, 18.53], [2.768, 7.548, 18.717], [10.272, 1.351, 16.17], [0.61, 7.588, 23.78], [8.727, 9.373, 20.559], [2.082, 7.589, 22.388], [4.565, 9.336, 24.155], [8.449, 9.337, 22.675], [10.073, 4.066, 20.084], [8.833, 0.567, 18.524], [7.333, 7.588, 22.388], [1.757, 9.335, 24.205], [7.375, 5.656, 18.868], [9.814, 9.339, 24.151], [4.563, 5.841, 24.161], [1.336, 3.051, 14.376], [3.459, 5.396, 15.043], [0.786, 2.741, 16.07], [0.866, 3.774, 17.724], [3.758, 3.744, 15.206], [1.253, 9.842, 12.148], [5.66, 6.109, 19.756], [4.593, 4.266, 20.099], [0.503, 8.409, 14.43], [3.489, 2.397, 13.905], [5.044, 6.091, 14.626], [7.92, 6.674, 15.515], [9.309, 9.094, 16.255], [2.237, 2.05, 16.576], [3.535, 3.059, 12.475], [10.013, 0.249, 13.885], [8.009, 3.082, 15.072], [5.115, 1.741, 14.057], [3.274, 4.167, 18.602], [6.394, 5.98, 15.8], [6.531, 9.744, 17.037], [5.758, 7.301, 16.872], [3.148, 5.969, 16.587], [10.457, 10.148, 15.496], [6.456, 0.896, 19.352], [10.019, 6.359, 13.699], [0.42, 4.526, 13.262], [7.69, 1.836, 13.844]]}, "run_times": ["melt and quench of 2 cells with the learned potential PET-MAD, 64 runs (171 atoms): 2,137 to 6,844 s each on 4 vCPUs (AMD EPYC, Intel Xeon).", "r²SCAN relaxation, 128 runs (171 atoms): 112 to 1,856 s each on 16 vCPUs (AMD EPYC, Intel Xeon).", "HSE06 single point, 4 runs (171 atoms): 634 to 1,281 s each on 16 vCPUs (AMD EPYC, Intel Xeon)."]}